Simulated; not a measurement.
{"formula": "C10H10Br2CdN2S2", "space_group": "Fdd2", "property": "Bader charges", "method": {"name": "r²SCAN+rVV10, with Bader's analysis of the density", "program": "our DFT code", "known_error": "In our tests on over 100 crystals, our DFT code's and VASP's mean charges of an element differed by 0.01 e in the median, and by about 0.3 e at most, in perchlorates, where our DFT code's match a calculation with all the electrons."}, "notes": ["Sites are numbered by element in the order of the structure's list, and are given only where an element's atoms differ by 0.05 e or more.", "A Bader charge is not an oxidation state: in a salt it's usually smaller, and in an alloy it also counts how the atoms share the space.", "Our own script averages the atoms' charges, and gives any maximum of the density on a bond between two like atoms of a non-metal or metalloid to those atoms.", "The remaining notes are on the crystal's structure and ground state.", "In a crystal of molecules, the gap in r²SCAN+rVV10 was typically 35 to 45% narrower than by G₀W₀ in our tests."], "structure": {"cell": {"a": 12.939, "b": 28.383, "c": 7.822}, "sites": [["N", "16b", 0.0526, 0.14, 0], ["H", "16b", -0.0003, 0.1614, 0.0599], ["H", "16b", -0.0195, 0.4006, 0.0223], ["H", "16b", -0.0055, 0.3124, 0.0442], ["H", "16b", 0.1107, 0.0264, 0.948], ["H", "16b", 0.1297, 0.199, 0.9143], ["Cd", "8a", 0, 0, 0.2686], ["C", "16b", 0.0405, 0.0926, 0.0148], ["C", "16b", 0.044, 0.384, 0.0892], ["C", "16b", 0.0521, 0.3349, 0.1023], ["C", "16b", 0.1168, 0.0644, 0.9389], ["C", "16b", 0.1313, 0.1608, 0.9161], ["S", "16b", 0.068, 0.4275, 0.6181], ["Br", "16b", 0.0879, 0.2762, 0.6956]], "relaxed_in": "r²SCAN+rVV10", "starting_structure": "a measured one from the Crystallography Open Database"}, "values": {"mean_charges_e": {"N": -1.34, "H": 0.19, "Cd": 0.96, "C": 0.15, "S": -0.18, "Br": -0.64}, "charges_of_unlike_sites_e": {"H1": 0.49, "H2": 0.12, "H3": 0.11, "H4": 0.09, "H5": 0.14, "C1": 0.26, "C2": 0.03, "C3": -0.01, "C4": 0.01, "C5": 0.44}, "mean_basin_volumes_Å3": {"N": 13.0, "H": 5.6, "Cd": 19.8, "C": 10.8, "S": 30.6, "Br": 41.8}}, "ground_state": {"method": "r²SCAN+rVV10", "program": "our DFT code", "energy_above_hull_meV_per_atom": 198, "magnetic_order": "none"}, "run_times": {"this_property": ["Our DFT code, r²SCAN+rVV10 single point with Bader charges (54 atoms, 75 k-points): 45 s on 16 vCPUs (AMD EPYC)."]}}